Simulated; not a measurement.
{"formula": "AgNiSe2", "space_group": "R-3m", "property": "magnetocrystalline anisotropy and orbital moments", "method": {"name": "r²SCAN with spin–orbit coupling, in the projected form, by second variation, summed by tetrahedra", "program": "dft", "known_error": "On 20 ferromagnetic metals in our tests, given their measured structures and orders, it had the measured easy direction for 16 and the anisotropy constant within a factor of two for 10, but another order can reverse its sign. r²SCAN has no unique form for spins that can tilt. On 60 random magnets with small cells, in the DFT code but with smearing, older PAW data and coarser k-meshes, the spin–orbit part in its multicollinear form, which we trust less, differed from the projected form's by a median of 21%, and had the other sign for 6. In the projected form, second variation came within 10% of self-consistent runs for 56 of the 58 of those that had both."}, "notes": ["The anisotropy is for 0 K, and includes the dipolar energy. We haven't tested the orbital moments against measurements.", "The remaining notes are on the crystal's structure and ground state.", "Without a U, r²SCAN can turn an insulating sulfide or selenide with moments into a metal, as r²SCAN did GaV₄S₈ in our tests, though most such metals had no gap in HSE06 either.", "r²SCAN can give a metal moments that are too large, or that the real one lacks, and can choose the wrong order."], "caution": "The crystal's structure or ground state is in some doubt; see the notes after the results.", "structure": {"cell": {"a": 3.566, "c": 22.641}, "sites": [["Ag", "3a", 0, 0, 0], ["Ni", "3b", 0, 0, 0.5], ["Se", "6c", 0, 0, 0.11]], "relaxed_in": "r²SCAN", "starting_structure": "a calculated one from the Alexandria database"}, "values": {"anisotropy_constant_MJ_per_m3": 0.33, "anisotropy_energy_meV_per_magnetic_atom": 0.17, "easy_axis": "c", "direction_is_clear_of_the_k_point_error": true, "orbital_moments_μB": {"spins along c": {"Ni": 0.048}, "spins along a": {"Ni": 0.05}}}, "ground_state": {"method": "r²SCAN", "program": "dft", "energy_above_hull_meV_per_atom": 61, "magnetic_order": "antiferromagnetic"}, "notes_on_the_results": {"notes": ["In the calculated order, spins are parallel out to 7.13 Å, and opposed in all of the Ni–Ni pairs at 7.82 Å and in all at 8.60 Å. The real crystal's pattern can be another.", "Spin–orbit coupling is added to the collinear state by second variation. In r²SCAN the spin moments within atomic spheres are Ni ±0.84 μB.", "The easy axis is c. Spins at right angles to it, along a, cost 0.173 meV per magnetic atom more, so K = 0.334 MJ/m³, to within about 0.033 from the k-points and how they are summed.", "In meV per magnetic atom, the energy along a less that along c is made of +0.185 from spin–orbit coupling in second variation with smearing, −0.005 from removing the smearing and −0.007 from the dipolar fields between the atoms (without a sample's shape). Half the change in each element's spin–orbit energy is Ag +0.081, Ni −0.018, Se +0.091. That splits what two elements cause together equally between them, and would add up to the first part if second order were exact.", "Orbital moments are means over a site's atoms, projected on orthogonalised (Löwdin) atomic orbitals, in second variation, and positive where parallel to the atom's spin.", "The dipolar part is summed over the spin density of the run without spin–orbit coupling. It leaves out each atom's field on itself, taking an atom to be all the points that lie nearest to it.", "In its projected form, r²SCAN sees the spin density only along the direction that is being tested, so a tilt of the spins away from that direction has no exchange field.", "The finest k-mesh has 2,048 points. The directions' energies are summed on it by tetrahedra, which have no smearing but converge more slowly with the k-mesh. The density, the spin and orbital moments and the elements' shares have a Gaussian smearing of 0.1 eV. The PAW data and the cutoff, of 528 eV, are the defaults of the DFT code.", "The remaining notes are on the crystal's structure and ground state.", "The Ni ions lie on a symmetry axis and, by a rough count from the net moment, may have their d level partly filled, and no run started from a Jahn–Teller distortion that alternates from ion to ion. So r²SCAN could have missed a gap that needs such a distortion, or an order of the orbitals or charges."]}, "run_times": {"this_property": ["r²SCAN single point (8 atoms, 256 k-points, spin-polarised): 16 s on 4 vCPUs (Intel Xeon).", "NumPy and SciPy, dipolar sum over the spin density: 4 s on 4 vCPUs (Intel Xeon).", "r²SCAN single point with force-theorem magnetic anisotropy, continued from the converged state, 2 runs (8 atoms, 256 k-points, spin-polarised): 38 s and 2.0 min (2,048-point k-mesh for the non-self-consistent bands) on 4 vCPUs (Intel Xeon).", "Together these used 12 vCPU-minutes."]}}